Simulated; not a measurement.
{"formula": "Sr4Pd2Pt", "space_group": "R-3m", "property": "electric field gradients and quadrupole couplings", "method": {"name": "r²SCAN", "program": "our DFT code", "known_error": "These runs use our DFT code's usual PAW data, as the ground state did."}, "notes": ["The gradients are for atoms at rest. Vzz is the tensor's principal value of largest size. A coupling is the size of eQVzz/h, for the isotope's tabulated quadrupole moment Q (Stone, IAEA, INDC(NDS)-0833, 2021). A site's number counts its element's sites in the structure's order.", "Spin–orbit coupling is left out, which can move the gradients at and beside Pt. In our tests it moved some heavy elements' by next to nothing, and Bi's in Bi₂Se₃ by over half.", "We haven't compared a gradient at Pt with measurement, so the known error doesn't cover it.", "The gradients are those of the magnetic state, whose order, uneven filling of the orbitals or slight distortion can give a site a gradient or an asymmetry that the structure's symmetry forbids. Where it makes a site's atoms differ, the largest is given. An NQR line leaves out the hyperfine field of that order, which would split it."], "caution": "Some of these results are doubtful; see the notes after them.", "values": {"sites": {"Sr1": {"Vzz_1e21_V_per_m2": -3.9, "asymmetry": 0.0, "isotope": "87Sr", "quadrupole_coupling_size_MHz": 28.8, "highest_NQR_line_MHz": 4.8}, "Sr2": {"Vzz_1e21_V_per_m2": 3.84, "asymmetry": 0.0, "isotope": "87Sr", "quadrupole_coupling_size_MHz": 28.3, "highest_NQR_line_MHz": 4.71}, "Pd": {"Vzz_1e21_V_per_m2": -0.56, "asymmetry": 0.0, "isotope": "105Pd", "quadrupole_coupling_size_MHz": 8.98, "highest_NQR_line_MHz": 2.7}, "Pt": {"Vzz_1e21_V_per_m2": 0.88, "asymmetry": 0.0, "Vzz_axis": "along c (towards a neighbouring Sr)"}}}, "structure": {"cell": {"a": 5.226, "c": 25.884}, "sites": [["Sr", "6c", 0, 0, 0.1221], ["Sr", "6c", 0, 0, 0.372], ["Pd", "6c", 0, 0, 0.2491], ["Pt", "3a", 0, 0, 0]], "relaxed_in": "r²SCAN", "starting_structure": "a calculated one from the Alexandria database"}, "ground_state": {"method": "r²SCAN", "program": "our DFT code", "energy_above_hull_meV_per_atom": 76, "magnetic_order": "ferromagnetic", "kind_of_order_is_decided_in_this_method": false}, "notes_on_the_results": {"notes": ["By Löwdin's projections in our DFT code, Pt's d orbitals hold 9.21 electrons, and dxy + dx²−y² − (dxz + dyz)/2 − dz² is +0.01, with z along the axis of Vzz. These counts move charge from anions to cations, so they compare only between sites with like neighbours, and to about 0.03 electron. A positive imbalance makes Vzz more positive, but uneven p orbitals, which aren't counted, often outweigh it.", "The gradient at Pd and Pt is what is left of large parts that cancel. In our repeats of gradients over 0.3 × 10²¹ V/m² that passed our other checks, our DFT code's and VASP's sizes differed by over a quarter at 3 of 36 sites of Pd.", "At Sr1, Sr2 and Pd, a coarser mesh of k-points may change the gradient by up to a quarter, or by 0.04 × 10²¹ V/m² where it is small.", "The remaining notes are on the crystal's structure and ground state.", "The magnetic order is undecided, since no order with opposed spins was tried. DFT often gives a metal weak moments that the real one lacks, so this one's may not be real."]}, "run_times": {"this_property": ["Our DFT code, r²SCAN single point with electric field gradients (7 atoms, 2,048 k-points, spin-polarised): 1.7 min on 16 vCPUs (Intel Xeon).", "Our DFT code, r²SCAN single point with electric field gradients on a coarser k-mesh as a check (7 atoms, 864 k-points, spin-polarised): 5.8 min on 4 vCPUs (Intel Xeon).", "Our DFT code, r²SCAN single point (7 atoms, 500 k-points, spin-polarised): 81 s on 4 vCPUs (AMD EPYC).", "Together these used 55 vCPU-minutes."]}}